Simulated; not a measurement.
{"formula": "KI", "space_group": "Fm-3m", "property": "the optical frequencies, with the atoms that move in each", "method": {"name": "lattice dynamics at Γ, starting from the crystal as relaxed in LDA", "program": "our DFT code", "run_in": "LDA", "as_run": ["Our DFT code calculated the vibrations at Γ by perturbation theory in LDA, for the relaxed crystal."], "in_general": "The harmonic frequencies at the zone centre of the primitive cell are calculated in the ground state's own method and magnetic order, for a metal or an insulator. They leave out the longitudinal shift, anharmonicity and the rest of the zone, so they can't show that a crystal is stable. Against 15 or more crystals' measurements, r²SCAN's and HSE06's highest frequency was typically 2 or 3% off, more if soft. Our DFT code gives the force constants, or VASP the forces on displaced atoms, from which our own scripts take them. The scripts impose the crystal's symmetry and the acoustic sum rule, and find the modes."}, "notes": ["Our DFT code calculated the vibrations at Γ by perturbation theory in LDA, for the relaxed crystal."], "structure": {"cell": {"a": 6.818}, "sites": [["K", "4a", 0, 0, 0], ["I", "4b", 0.5, 0.5, 0.5]], "relaxed_in": "LDA", "starting_structure": "a measured one from the Crystallography Open Database"}, "values": {"lowest_optical_vibration_at_Γ_in_cm⁻¹": 115, "highest_vibration_at_Γ_without_the_longitudinal_shift_in_cm⁻¹": 115}, "notes_on_the_results": {"notes": ["Optical vibrations at Γ in cm⁻¹: 115 (×3). Its kinetic energy is 76% K and 24% I. In a polar crystal these are the transverse frequencies.", "Each element's frequency in cm⁻¹, if one of its atoms moved in every primitive cell, all in step, with the other atoms held, as a root mean square over sites and directions: K 100 and I 56. The root mean square of all the frequencies at Γ, with the three acoustic ones as zero, is 81 cm⁻¹."]}, "run_times": {"this_calculation": ["Our DFT code, LDA DFPT Γ-point phonons with their ground state (2 atoms, 5×5×5 k-mesh): 2 s on 4 vCPUs (Intel Xeon)."]}}